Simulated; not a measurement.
{"formula": "K2CeSe3", "space_group": "C2/m", "property": "orbital make-up of the electronic states", "method": {"name": "r²SCAN+rVV10, with Löwdin's projections of the states", "program": "our DFT code", "known_error": "In our tests on 61 crystals, our DFT code and VASP agreed within 0.05 eV on a centre and 1 point on a share nine times in ten, but another choice of orbitals often changes a share by 10 to 60% of itself, and typically moves a centre by 0.1 eV, or by 0.3 for an early metal's d and 0.7 for a metal's p."}, "notes": ["Our DFT code projects the states on free atoms' orbitals, made orthogonal by Löwdin's method, and our own script averages over energy, so counts and shares are approximate.", "A shell's centre is the mean energy of the middle 80% of its filled states, over all its element's atoms, and its marks are the means around their 10% and 90% points. Its count includes its share of the bonds, so a formally empty shell has one too.", "Energies are from the valence-band top, and states are counted down to −12 eV, or −17 for K 3p, Ce 5d and Se 4p. A shell may have gaps between its marks, so its centre is a mean and needn't be a level. Weight in a distant band can pull a mark far out, and the centre too.", "The shares of the highest filled and the lowest empty state are means over any states that are degenerate with them. Those within 0.3 eV can differ, since a flatter band nearby can outweigh that state.", "The rest of the states lies in shells that aren't named, such as most elements' outer s, or in no orbital, as between the atoms. Most metals' empty p shells aren't projected on, so their neighbours' counts and shares take in part of that weight.", "The d shell of Ce is wide enough to take in part of the neighbours' states, so its weight in the filled states can be too high.", "These states are calculated without spin–orbit coupling, which would split Ce 4f and Se 4p.", "The remaining notes are on the crystal's structure and ground state.", "r²SCAN leaves the 4f electron of trivalent Ce at the Fermi level, which can make an insulator a metal. A partly filled 4f shell has several states in r²SCAN, and a calculation can end in one that is up to 0.1 eV per atom above the lowest.", "The gap in r²SCAN+rVV10 is typically 20 to 30% too narrow, by our tests."], "caution": "The crystal's structure or ground state is in some doubt; see the notes after the results.", "structure": {"cell": {"a": 7.567, "b": 13.09, "c": 7.915, "beta": 108.74}, "sites": [["K", "2a", 0, 0, 0], ["K", "2d", 0, 0.5, 0.5], ["K", "4g", 0, 0.345, 0], ["Ce", "4h", 0, 0.1678, 0.5], ["Se", "4i", 0.2027, 0, 0.7095], ["Se", "8j", 0.2429, 0.1848, 0.2868]], "relaxed_in": "r²SCAN+rVV10", "starting_structure": "a calculated one, made by putting other elements into a structure from the Materials Project or the Crystallography Open Database and relaxing it with the learned potential PET-OMat"}, "values": {"filled_shells": {"K 3p": {"electrons_per_atom": 6.0, "centre_eV": -12.61, "lower_mark_eV": -12.8, "upper_mark_eV": -12.1}, "Ce 5d": {"electrons_per_atom": 2.1, "centre_eV": null, "lower_mark_eV": null, "upper_mark_eV": -0.7}, "Ce 4f": {"electrons_per_atom": 1.0, "centre_eV": -0.32, "lower_mark_eV": -1.0, "upper_mark_eV": -0.1}, "Se 4p": {"electrons_per_atom": 4.8, "centre_eV": -0.89, "lower_mark_eV": -1.8, "upper_mark_eV": -0.1}}, "shares_within_0.3_eV_of_the_valence_band_top_percent": {"Se 4p": 82, "Ce 4f": 14, "Ce 5d": 1, "the rest": 3}, "shares_within_0.3_eV_of_the_conduction_band_bottom_percent": {"Ce 4f": 96, "Se 4p": 2, "Ce 5d": 1, "the rest": 1}, "shares_of_the_highest_filled_state_percent": {"Se 4p": 86, "Ce 4f": 12, "the rest": 2}, "shares_of_the_lowest_empty_state_percent": {"Ce 4f": 99}}, "ground_state": {"method": "r²SCAN+rVV10", "program": "our DFT code", "energy_above_hull_meV_per_atom": 0, "magnetic_order": "none"}, "notes_on_the_results": {"notes": ["Part of Ce 5d lies far down, among the s bands, which pull its lower mark down to −10.4 eV, and can pull its centre too, which comes out at −2.25 eV, so neither is given as a value.", "The highest energy at which K 3p holds most of the states is −12.24 eV, and the next band begins 0.75 eV above that.", "The remaining notes are on the crystal's structure and ground state.", "Its Ce comes out tetravalent, with no moment, which is doubtful in a compound without N, O, F or Cl: in our tests Ce was trivalent in all 30 such compounds that had a gap and a measured structure, though most of their formulas ask for that. So the real crystal, if it exists, may have moments on Ce, and then a narrower gap or none, whatever the method's usual error."]}, "run_times": {"this_property": ["Our DFT code, r²SCAN+rVV10 single point with density of states (12 atoms, 4×4×4 k-mesh, 648-point k-mesh for the density of states): 61 s on 16 vCPUs (Intel Xeon)."]}}